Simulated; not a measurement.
{"formula": "Mg4B6O12S", "space_group": "I-43m", "property": "second-order optical susceptibility", "method": {"name": "r²SCAN perturbation theory to third order, for the electrons at low frequency with the ions held", "program": "The DFT code, with our own scripts for the figures over directions", "known_error": "In our tests on 17 crystals with gaps over 1.5 eV in r²SCAN, a main entry was typically 15% from the one measured with infrared light and at worst 3 times it, in NaNO₂, and small entries were far rougher."}, "notes": ["The response has local fields but no excitons, and keeps r²SCAN's own gap, which is about 6.4 eV on its k-mesh, though a mesh can miss the band edges.", "d is half of χ⁽²⁾, in Voigt's notation with x, y and z along a, b and c. Symmetry, and Kleinman's at low frequency, gives the entries that aren't listed, and all change sign in the inverted crystal.", "A powder's d is Kurtz and Perry's root mean square over orientations, which ignores phase matching. The largest d is a size, without its sign.", "Miller's ratio is the powder's d over the cube of the mean linear susceptibility.", "A direction in square brackets is a lattice vector's.", "The remaining notes are on the crystal's structure and ground state.", "The gap in r²SCAN is typically 20 to 30% too narrow, by our tests."], "structure": {"cell": {"a": 7.682}, "sites": [["Mg", "8c", 0.1803, 0.1803, 0.1803], ["B", "12d", 0.25, 0.5, 0], ["O", "24g", 0.1451, 0.1451, 0.4303], ["S", "2a", 0, 0, 0]], "relaxed_in": "r²SCAN", "starting_structure": "a guess, made by putting other elements into another crystal's structure, and relaxing or resizing it with learned potentials"}, "values": {"powder_d_pm_per_V": 0.79, "largest_d_with_pump_and_harmonic_polarised_alike_pm_per_V": 1.08, "light_polarised_for_that_d": "along [111]", "d_pm_per_V": {"d14": 0.94}, "refractive_index": 1.686, "miller_ratio_pm_per_V": 0.127}, "ground_state": {"method": "r²SCAN", "program": "dft", "energy_above_hull_meV_per_atom": 0, "magnetic_order": "none"}, "run_times": {"this_property": ["r²SCAN DFPT Raman tensors and χ⁽²⁾ with their ground state (23 atoms, 3×3×3 k-mesh, further k-points of its own for the field's response): 22 s on 16 vCPUs (AMD EPYC)."]}}